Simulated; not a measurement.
{"fragment": "SiH4", "formula": "SiH4", "covered_by": "N(CH3)2*, 5 in the cell, or 3.7 a nm²", "face": "Mo₃Si(110)", "about": "Part of a network of reactions for the thermal atomic layer deposition of Mo3Si on itself. The slab was cut from the crystal at rev-vdW-DF2's lattice (a = 4.891 Å), and is 6.7 Å thick, with its lowest 44% of atoms held and Si outermost. In rev-vdW-DF2 it had the lowest surface energy of 15 endings of 5 low-index faces that aren't polar, each in its smallest cell, at chemical potentials midway between those of the film's equilibria with its two neighbouring solids. In rev-vdW-DF2's tests of this slab with Cl, CO and an adatom, a finer k-mesh than the energies' moved an energy of adsorption by up to 0.008 eV (0.5%), a wider cell (where the site was the same) by 0.005 eV (0.3%), and more held layers by 0.05 eV (3.1%), where the percentages are of those energies' mean size.", "method": "Plane-wave PAW DFT in our DFT code. rev-vdW-DF2 made the structures and vibrations, from starts that learned potentials proposed, and r²SCAN+rVV10, optB88-vdW and RPBE are single points on those structures. optB88-vdW is close kin to rev-vdW-DF2, so their agreement shows little. RPBE has no dispersion, so it binds large fragments too weakly, to the slab and to each other. A star marks what is adsorbed. Energies are electronic, with no zero-point energy unless they say so. PET-MAD ran with D3 dispersion. The slab is Mo48Si24, with its lowest 32 atoms held, in a cell of 1.35 nm² by 27.5 Å, with a dipole correction. Its k-mesh is 2×2 shifted for structures and 3×3 shifted for energies, which are extrapolated from a Gaussian smearing of 0.2 eV. Each energy had a search for lower electronic states. rev-vdW-DF2's also tested for a magnet, and the other methods have spin only where it found one. In a bond or a structure the slab's atoms are marked (s) and the layer's (l), and z is from the slab's highest atom under the layer alone. Atoms count as bonded within 1.22 times the sum of their covalent radii plus 0.1 Å, and hollows of different stacking aren't told apart. Wavenumbers are with the slab held still, so by the reduced mass the stretch of a bond to one of its atoms is too low, by up to about half where that atom is much the lighter. The layer is held still too, so the stretch of a heavy atom's bond to one of its light atoms can be several times too low. The layer's copies are spectators, and whatever the equation names is added to them. Every structure has that same count, which stay whole on the slab but are arranged anew, and its energy is taken against the layer alone, as its own search arranged it, which needn't be the lowest way. What is added can squeeze the spectators into the rest of a small cell, which can cost more than on a wide face at this coverage. Only a metal atom that is added, bare or in a complex, may bond to spectators, and not if one of its ligands is their like. Any other bond to one counts as another species, and so as another step. Whether such a layer would form, or last at a process's temperature, isn't tested here.", "the_layer_alone_in_rev-vdW-DF2": {"copies_by_their_bonds": {"N to 1 Mo and 1 Si": 3, "N to 1 Si": 2}}, "known_errors": ["Against 9 binding energies of H, O and small molecules on Ru, Rh and Ir, derived from measurements, the mean absolute error was 0.33 eV (29% of the mean size) in rev-vdW-DF2, 0.49 (43%) in r²SCAN+rVV10, 0.33 (29%) in optB88-vdW and 0.29 (25%) in RPBE. In rev-vdW-DF2, all of them were too strong. RPBE's error is mostly that of NH₃ and two alkanes, which it binds too weakly or not at all. In rev-vdW-DF2, 7 differences between them of over 0.2 eV (0.61 on average) were 25% off, and 100% had the right sign. So rev-vdW-DF2 missed our pass mark (0.2 eV and 25%, with differences under 50% off and 85% right in sign). Trends between faces are barely tested. No measured case had a halogen, a precursor or a large ligand, or was on Mo or a compound.", "That check is of clean faces. Among spectators only two values were checked, water's binding among O on Ru and CO's barrier to burning among O on Rh (with 0.44 of a layer, against the measured 0.5), and the mean absolute error was 0.18 eV (20% of the mean size) in rev-vdW-DF2, 0.33 (37%) in r²SCAN+rVV10, 0.18 (21%) in optB88-vdW and 0.27 (30%) in RPBE. These are too few for a pass.", "A lower arrangement may exist. A fragment that is no step's reactant has seldom had such a start.", "Of 161 random states and tops on covered faces, a search twice as long from another seed found one lower by over 0.1 eV for 29 (18%), by 1.12 eV at most, and only a higher one for 25. It found one for 1 of the 2 that had none.", "In 14 random cases with no spin in the narrower cells, VASP's r²SCAN+rVV10 gave the saddles' heights over their two ends within 0.008 eV of this program's on average (1.0% of their mean size), and 0.04 eV at worst."], "search": "The learned potential PET-MAD relaxed 56 starts, and then 32 changes to the lowest. The starts brought the free molecule down onto the layer or into a hole in it, or took its poses from the clean face, so a lower form may lie behind a barrier. Another learned potential relaxed the lowest again. DFT relaxed 6 of the proposed structures.", "reaction": "SiH4(g) → SiH4*", "its_energy_eV": {"covered": {"rev-vdW-DF2": -1.03, "r²SCAN+rVV10": -1.21, "optB88-vdW": -0.97, "RPBE": -0.35, "range": "0.86 eV, 97% of their mean size (0.24 eV without RPBE)", "signs": "agree"}, "clean": {"rev-vdW-DF2": -1.39, "r²SCAN+rVV10": -1.52, "optB88-vdW": -1.25, "RPBE": -0.84}}, "rise_from_the_clean_face_eV": {"rev-vdW-DF2": 0.36, "r²SCAN+rVV10": 0.32, "optB88-vdW": 0.29, "RPBE": 0.49, "range": "0.20 eV, 55% of their mean size (0.07 eV without RPBE)", "signs": "agree"}, "entrance": "PET-MAD pressed the molecule through the layer onto the slab and lifted it off in several ways, and DFT relaxed only the highest point of the lowest one or two, with the height of its centre held and springs that keep its bonds from stretching far, which can raise it. A point whose layer then moved by over 0.8 Å is passed over, so the easiest way in may be lower. It lay 2.8 Å from the slab, and at 0.01 eV against the free molecule in rev-vdW-DF2. So no clear barrier over the gas was seen, but the potential may hide one further in. The layer moved by up to 0.6 Å in that relaxation, so a point further in may lie higher.", "in_rev-vdW-DF2": {"bonded": "Si to 2 Mo and 2 Si; H to 1 Mo (×2)", "bonded_on_the_clean_face": "Si to 2 Mo and 2 Si; H to 1 Mo (×2)", "bonds_to_the_slab_Å": {"Si1–Mo(s)": [2.64, 2.65], "Si1–Si(s)": [2.73, 2.74], "H3–Mo(s)": [1.83], "H4–Mo(s)": [1.83]}, "own_bonds_Å": {"Si1–H2": 1.51, "Si1–H3": 1.68, "Si1–H4": 1.68, "Si1–H5": 1.51}, "bader_charge_e": -0.39, "bader_charges_e": {"Si1": 1.99, "H2": -0.65, "H3": -0.54, "H4": -0.54, "H5": -0.65}, "work_function_eV": {"the_layer_alone": 3.42, "with_it": 3.7}, "wavenumbers_cm-1": "160 194 284 501 504 628 722 747 909 1223 1287 1494 1515 2021 2048", "to_the_nearest_spectators_Å": ["H5–H(l) 2.84", "Si1–H(l) 3.01", "Si1–H(l) 3.07"], "structure_Å": "Si1 0.00 0.00 1.45; H2 1.15 0.30 2.38; H3 -0.46 1.59 1.14; H4 0.47 -1.58 1.13; H5 -1.15 -0.30 2.38; Mo(s) 0.39 -1.48 -0.70; Mo(s) -0.39 1.50 -0.69; Si(s) -2.02 -0.60 -0.29; Si(s) 2.03 0.62 -0.29; H(l) -3.45 -1.64 1.39; H(l) -1.40 2.16 3.02; H(l) 1.56 -2.11 3.05"}, "run_times": ["a search for a fragment's layers with the learned potential PET-MAD (162 atoms): 3,865 s on 16 vCPUs (AMD EPYC).", "anneals by molecular dynamics, and relaxations with a learned potential, and not DFT (117 atoms): 123 s on one shared H100.", "relaxations with a learned potential, and not DFT, 2 runs (117 to 122 atoms): 1 to 2 s each on one shared H100.", "rev-vdW-DF2 relaxation of a slab in our DFT code, 11 runs (117 to 122 atoms): 144 to 438 s each on 16 vCPUs (AMD EPYC, Intel Xeon).", "rev-vdW-DF2 single point on a slab in our DFT code, with a search for lower electronic states, 5 runs (117 to 122 atoms): 32 to 569 s each on 16 vCPUs (AMD EPYC, Intel Xeon).", "a search for a fragment's poses with the learned potential PET-MAD (77 atoms): 244 s on 16 vCPUs (AMD EPYC).", "a search for a fragment's poses among spectators with the learned potential PET-MAD (122 atoms): 1,269 s on 16 vCPUs (AMD EPYC).", "r²SCAN+rVV10 single point on a slab in our DFT code, with a search for lower electronic states, 3 runs (117 to 122 atoms): 188 to 638 s each on 16 vCPUs (AMD EPYC, Intel Xeon).", "optB88-vdW single point on a slab in our DFT code, with a search for lower electronic states, 3 runs (117 to 122 atoms): 73 to 171 s each on 16 vCPUs (AMD EPYC, Intel Xeon).", "RPBE single point on a slab in our DFT code, with a search for lower electronic states, 3 runs (117 to 122 atoms): 49 to 64 s each on 16 vCPUs (AMD EPYC).", "rev-vdW-DF2 force constants of an adsorbate by finite differences in our DFT code (122 atoms): 1,015 s on 16 vCPUs (Intel Xeon).", "rev-vdW-DF2 relaxation with a molecule's height held in our DFT code, with the learned potential PET-MAD choosing the steps, 2 runs (122 atoms): 152 to 185 s each on 16 vCPUs (Intel Xeon)."]}